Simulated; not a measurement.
{"formula": "K2CeYO4", "space_group": "P2/m", "property": "magnetic ground state among collinear orders", "method": {"name": "r²SCAN+U (U = 1 eV on Ce)", "program": "dft", "known_error": "On oxides and halides of Ce and uranium we have tested it on only two measured magnets, which are too few to give its error."}, "notes": ["The moments are spins alone, and a site's is that within a sphere whose radius is about 0.4 of its atom's shortest bond.", "The electrons with a U may settle in several states, and this is the lowest that a search found in this cell. The moment on Ce is the spin alone, without the orbital moment, which opposes the spin and is usually larger.", "In our tests on UO₂, CeO₂ and CeF₃, the gap in r²SCAN+U was about 1 to 3 eV too narrow (against the measured gaps in Chen and Kaltsoyannis, J. Phys. Chem. C 126, 11426, 2022; Lukens et al., Chemical Science, 2023; and Itoh et al., Journal of Luminescence, 2009)."], "caution": "Some of these results are doubtful; see the notes after them.", "values": {"magnetic_order": "antiferromagnetic", "kind_of_order_is_decided_in_this_method": true, "net_moment_μB_per_formula_unit": 0.0, "site_moments_μB": {"Ce": [0.92, -0.92]}, "list_of_orders": [{"order": "the ground state's order (spins opposed in all of the Ce–Ce pairs at 3.55 Å, none at 6.17 Å and all at 6.53 Å)", "energy_meV_per_magnetic_atom": -0.9}, {"order": "spins opposed in all of the Ce–Ce pairs at 3.55 Å, none at 6.17 Å and none at 6.53 Å", "energy_meV_per_magnetic_atom": -0.8}, {"order": "spins opposed in all of the Ce–Ce pairs at 3.55 Å, all at 6.17 Å and all at 6.53 Å", "energy_meV_per_magnetic_atom": -0.7}, {"order": "spins opposed in all of the Ce–Ce pairs at 3.55 Å, all at 6.17 Å and none at 6.53 Å", "energy_meV_per_magnetic_atom": -0.7}, {"order": "parallel spins", "energy_meV_per_magnetic_atom": 0}]}, "structure": {"cell": {"a": 6.171, "b": 3.555, "c": 6.535, "beta": 108.28}, "sites": [["K", "1a", 0, 0, 0], ["K", "1e", 0.5, 0.5, 0], ["Ce", "1f", 0, 0.5, 0.5], ["Y", "1g", 0.5, 0, 0.5], ["O", "2m", 0.2416, 0, 0.6903], ["O", "2n", 0.2803, 0.5, 0.3122]], "relaxed_in": "r²SCAN+U (U = 1 eV on Ce)", "starting_structure": "a calculated one from the Alexandria database"}, "ground_state": {"method": "r²SCAN+U", "program": "dft", "energy_above_hull_meV_per_atom": 12}, "notes_on_the_results": {"notes": ["By their coarse meshes of k-points, the list's energies can be several meV off.", "The lowest orders that were compared lie within 1 meV per magnetic atom of each other, so in this method the crystal would order only below about 10 K, if at all, unless other pairs of spins couple more strongly.", "Spins are opposed in all of the Ce–Ce pairs at 3.55 Å. The spins form alternating (011) layers, 3.1 Å apart.", "This is the lowest state found from ten collinear starts. The list's distances and energies, per Ce, are from rougher runs with fewer k-points, on the structure relaxed from parallel spins. With the full k-points, and relaxed only where that promised a gain, this state lies 0.8 meV per Ce below parallel spins. Relaxing this order promised next to no gain, so its structure is the one to which the parallel start relaxed. The list leaves out further states, from −0.4 up."]}}